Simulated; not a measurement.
{"formula": "NaInSn2Br6", "space_group": "P1", "property": "Bader charges", "method": {"name": "r²SCAN+rVV10, with Bader's analysis of the density", "program": "our DFT code", "known_error": "In our tests on over 100 crystals, our DFT code's and VASP's mean charges of an element differed by 0.01 e in the median, and by about 0.3 e at most, in perchlorates, where our DFT code's match a calculation with all the electrons."}, "notes": ["A Bader charge is not an oxidation state: in a salt it's usually smaller, and in an alloy it also counts how the atoms share the space.", "Our own script averages the atoms' charges, and gives any maximum of the density on a bond between two like atoms of a non-metal or metalloid to those atoms.", "The values leave out spin–orbit coupling.", "The remaining notes are on the crystal's structure and ground state.", "The gap of a halide in r²SCAN+rVV10 is typically 25 to 35% too narrow, by our tests."], "caution": "The crystal's structure or ground state is in some doubt; see the notes after the results.", "values": {"mean_charges_e": {"Na": 0.88, "In": 0.75, "Sn": 1.15, "Br": -0.66}, "mean_basin_volumes_Å3": {"Na": 10.1, "In": 32.6, "Sn": 27.9, "Br": 39.1}}, "structure": {"cell": {"a": 6.966, "b": 8.202, "c": 7.146, "alpha": 67.89, "beta": 66.8, "gamma": 68.21}, "sites": [["Na", "1a", 0, 0, 0], ["In", "1a", 0.5668, 0.509, 0.4239], ["Sn", "1a", 0.3346, 0.285, 0.0817], ["Sn", "1a", 0.816, 0.8052, 0.6329], ["Br", "1a", 0.1613, 0.7141, 0.778], ["Br", "1a", 0.0856, 0.6337, 0.3357], ["Br", "1a", 0.341, 0.1879, 0.754], ["Br", "1a", 0.5712, 0.9388, 0.2216], ["Br", "1a", 0.7209, 0.3819, 0.8468], ["Br", "1a", 0.9314, 0.1207, 0.3714]], "relaxed_in": "r²SCAN+rVV10", "starting_structure": "a calculated one from the Alexandria database"}, "ground_state": {"method": "r²SCAN+rVV10", "program": "our DFT code", "energy_above_hull_meV_per_atom": 49, "magnetic_order": "none"}, "notes_on_the_results": {"notes": ["The remaining notes are on the crystal's structure and ground state.", "The crystal's relaxation moved far from the starting structure."]}, "run_times": {"this_property": ["Our DFT code, r²SCAN+rVV10 single point with Bader charges (10 atoms, 144 k-points): 32 s on 16 vCPUs (Intel Xeon)."]}}